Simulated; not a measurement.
{"formula": "CsGeI3", "space_group": "R3m", "property": "relaxed structure and ground state", "method": {"name": "revPBE", "program": "dft", "in_general": "The crystal is relaxed with density functional theory in a plane-wave PAW code, using revPBE, a GGA functional, with spin. DFT starts from a learned potential's guess (PET-MAD or PET-OMat) where that lies near the starting structure, and from the starting structure too where the guess goes far. A few collinear magnetic orders are tried wherever a moment survives, and the relaxation keeps the starting symmetry unless such an order lowers it. All this is at 0 K, for perfectly ordered crystals, without zero-point energy, spin–orbit coupling, a Hubbard U or long-range dispersion forces.", "caveats": ["Spin–orbit coupling, which is left out, may narrow this gap. In our tests on 207 iodides, pooled over methods from PBE and r²SCAN to hybrids and G₀W₀, it took 0.2 eV off the gap in the median, and up to 0.5."]}, "values": {"volume_Å3_per_atom": 57.43, "density_g_per_cm3": 3.39, "formation_energy_eV_per_atom": -0.849, "band_gap_eV": 2.04, "least_direct_gap_eV": 2.04, "magnetic_order": "none"}, "structure": {"cell": {"a": 8.767, "c": 12.941}, "sites": [["Cs", "3a", 0, 0, 0], ["Ge", "3a", 0, 0, 0.5157], ["I", "9b", 0.1595, 0.8405, 0.4131]], "relaxed_in": "revPBE", "starting_structure": "a measured one from the Crystallography Open Database", "before_relaxation": {"space_group": "R3m", "cell": {"a": 8.358, "c": 10.61}, "sites": [["Cs", "3a", 0, 0, 0], ["Ge", "3a", 0, 0, 0.4706], ["I", "9b", 0.1639, 0.8361, 0.3391]]}}, "measured": ["The calculation began from the structure of COD 4123710 (Stoumpos et al., Journal of the American Chemical Society, 2015, doi:10.1021/jacs.5b01025)."], "notes_on_the_results": {"notes": ["Relaxed CsGeI₃: space group R3m, 5 atoms in the primitive cell, 57.43 Å³ per atom, 3.39 g/cm³", "Neighbours: Cs has 9 I (3 at 4.21 and 6 at 4.50 Å). Ge has 3 I at 2.76 Å [GeI₃ trigonal pyramid]. I has 1 Ge at 2.76 Å and 3 Cs (1 at 4.21 and 2 at 4.50 Å).", "DFT ends in this structure from a learned potential's guess, which lay near the starting structure.", "Formation energy: −0.849 eV per atom, from bcc Cs (space group Im-3m), Ge (space group Fd-3m) and solid I₂ (space group Cmce).", "Magnetism: no moments survive from a start with parallel spins.", "Band gap (revPBE): 2.04 eV, direct, at the zone-boundary point k = (0, 0, 1.5). Spin–orbit coupling, which is left out, may narrow this gap. In our tests on 207 iodides, pooled over methods from PBE and r²SCAN to hybrids and G₀W₀, it took 0.2 eV off the gap in the median, and up to 0.5. Here k is in the reciprocal axes of the conventional cell."]}, "run_times": {"this_calculation": ["revPBE single point (5 atoms, 54 k-points, spin-polarised): 11 s on 4 vCPUs (Intel Xeon).", "revPBE relaxation, 3 runs (5 atoms): from 16 s (80 k-points, 2 steps) to 2.9 min (108 k-points, 27 steps) on 4 vCPUs (Intel Xeon), summing to 3.6 min.", "revPBE single point with band energies, 2 runs (5 atoms, 32 k-points): 5 s (bands at 3 k-points) and 9 s (bands at 45 k-points) on 4 vCPUs.", "Together these used 16 vCPU-minutes."]}}